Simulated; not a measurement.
{"formula": "CeAgSi2", "space_group": "Cmcm", "property": "electric field gradients and quadrupole couplings", "method": {"name": "r²SCAN", "program": "dft", "known_error": "In our tests on 74 crystals, none a known magnet or with a U, 83 quadrupole couplings lay typically 10% from the measured ones, but small ones can be far off, and in four salts with nearly degenerate d orbitals Fe's Mössbauer splittings were mostly 1.6 to 3 times too large."}, "notes": ["The gradients are for atoms at rest. Vzz is the tensor's principal value of largest size. A site's number counts its element's sites in the structure's order.", "Spin–orbit coupling is left out, which can move the gradients at and beside Ce. In our tests it moved some heavy elements' by next to nothing, and Bi's in Bi₂Se₃ by over half.", "The gradients are those of the magnetic state, whose order, uneven filling of the orbitals or slight distortion can give a site a gradient or an asymmetry that the structure's symmetry forbids. Where it makes a site's atoms differ, the largest is given.", "The remaining notes are on the crystal's structure and ground state.", "r²SCAN leaves the 4f electron of trivalent Ce at the Fermi level, which can make an insulator a metal. A partly filled 4f shell has several states in r²SCAN, and a calculation can end in one that is up to 0.1 eV per atom above the lowest.", "r²SCAN can give a metal moments that are too large, or that the real one lacks, and can choose the wrong order."], "caution": "Some of these results are doubtful; see the notes after them.", "structure": {"cell": {"a": 4.239, "b": 17.54, "c": 4.244}, "sites": [["Ce", "4c", 0, 0.0976, 0.25], ["Ag", "4c", 0, 0.7518, 0.25], ["Si", "4c", 0, 0.3357, 0.25], ["Si", "4c", 0, 0.4676, 0.25]], "relaxed_in": "r²SCAN", "starting_structure": "a calculated one from the Materials Project"}, "values": {"sites": {"Ce": {"Vzz_1e21_V_per_m2": null}, "Ag": {"Vzz_1e21_V_per_m2": -3.27, "asymmetry": 0.28, "Vzz_axis": "along b"}, "Si1": {"Vzz_1e21_V_per_m2": 2.39, "asymmetry": 0.29}, "Si2": {"Vzz_1e21_V_per_m2": 2.61, "asymmetry": 0.68}}}, "ground_state": {"method": "r²SCAN", "program": "dft", "energy_above_hull_meV_per_atom": 0, "magnetic_order": "antiferromagnetic"}, "notes_on_the_results": {"notes": ["In 10²¹ V/m², Vzz comes out as −0.79 (asymmetry 0.46) at Ce. That isn't given as a value, since the f shell may be partly filled, and this calculation can't be relied on for which of its orbitals are filled.", "By Löwdin's projections, Ag's d orbitals hold 9.73 electrons, and dxy + dx²−y² − (dxz + dyz)/2 − dz² is +0.03, with z along the axis of Vzz. These counts move charge from anions to cations, so they compare only between sites with like neighbours, and to about 0.03 electron. A positive imbalance makes Vzz more positive, but uneven p orbitals, which aren't counted, often outweigh it.", "At Si1 and Si2, a coarser mesh of k-points may change the gradient by up to a quarter, or by 0.04 × 10²¹ V/m² where it is small."]}, "run_times": {"this_property": ["r²SCAN single point with electric field gradients, 2 runs (16 atoms, spin-polarised): 1.8 min (294 k-points) and 3.4 min (616 k-points) on 16 vCPUs (AMD EPYC).", "r²SCAN single point (16 atoms, 294 k-points, spin-polarised): 1.7 min on 16 vCPUs (AMD EPYC).", "Together these used 1.8 vCPU-hours."]}}